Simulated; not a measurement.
{"formula": "Bi2MnFeO6", "space_group": "P1", "property": "effective masses", "method": {"name": "r²SCAN+U without spin–orbit coupling or phonons, as the bare bands' conductivity masses, averaged over each edge's carriers at 300 K", "program": "The DFT code and BoltzTraP2 26.3.1", "known_error": "We have no test on magnets, whose masses depend strongly on the functional and the U."}, "notes": ["A carrier's mass is the harmonic mean over directions.", "The distance to the next band is the least at one k-point, among the states within 0.1 eV of the edge.", "Spin–orbit coupling on its heavy atoms can change the masses markedly.", "The moments are held in their order, which a real crystal may have lost at 300 K. Another order, even of nearly the same energy, can halve or double a heavy mass.", "These masses can depend strongly on the U, and with the same U two codes differed by a quarter in one of our tests. Real carriers in such a crystal may hop as small polarons, which are left out.", "The remaining notes are on the crystal's structure and ground state.", "In our tests on oxides, the gap in r²SCAN with a U missed measured ones by 0.5 eV on average, and was about as often too wide as too narrow.", "r²SCAN+U can choose the wrong magnetic order, or give one to a crystal that really has none.", "With a U, an order of the d orbitals can distort a crystal far more than it really does."], "caution": "Some of these results are doubtful; see the notes after them.", "values": {"electron_mass_mₑ": 2.6, "electron_masses_by_direction_mₑ": {"along [110]": 1.0, "at 2° from the normal to the ab plane": 10, "at 2° from [1−10]": 12}, "electron_density_of_states_mass_mₑ": 4.5, "effective_density_of_conduction_states_at_300_K_per_cm3": 2.4e+20, "distance_to_the_next_conduction_band_of_its_spin_eV": 0.59, "hole_mass_mₑ": 1.7, "hole_masses_by_direction_mₑ": {"at 2° from the normal to the ab plane": 0.68, "at 21° from a": 6.2, "at 21° from b": 9.9}, "hole_density_of_states_mass_mₑ": 3.4, "effective_density_of_valence_states_at_300_K_per_cm3": 1.6e+20, "distance_to_the_next_valence_band_of_its_spin_eV": 0.47}, "structure": {"cell": {"a": 5.423, "b": 5.52, "c": 5.657, "alpha": 118.34, "beta": 117.73, "gamma": 90.63}, "sites": [["Bi", "1a", 0, 0, 0], ["Bi", "1a", 0.4735, 0.4887, 0.9839], ["Mn", "1a", 0.7601, 0.3389, 0.5587], ["Fe", "1a", 0.266, 0.8263, 0.5532], ["O", "1a", 0.0568, 0.1544, 0.561], ["O", "1a", 0.0979, 0.6517, 0.1023], ["O", "1a", 0.4394, 0.1134, 0.0545], ["O", "1a", 0.5261, 0.5977, 0.6461], ["O", "1a", 0.6001, 0.1294, 0.6733], ["O", "1a", 0.9528, 0.641, 0.557]], "relaxed_in": "r²SCAN+U (U = 1.7 eV on Mn and 2.5 eV on Fe)", "starting_structure": "a calculated one from the Alexandria database"}, "ground_state": {"method": "r²SCAN+U", "program": "dft", "energy_above_hull_meV_per_atom": 29, "magnetic_order": "antiferromagnetic", "kind_of_order_is_decided_in_this_method": false}, "notes_on_the_results": {"notes": ["The gap of these bands, 1.46 eV, is well under HSE06's, 2.72, but HSE06 can overstate the gaps of such compounds, so either may be the nearer.", "The magnetic cell is twice as large as the crystal's primitive cell. That folds the bands, so the next band can be the same one, brought from another wavevector.", "The remaining notes are on the crystal's structure and ground state.", "The crystal's relaxation began in space group R3 with 10 atoms in the primitive cell, and didn't keep that symmetry.", "The magnetic order is in doubt, since the runs that ranked the orders may have filled the orbitals differently."]}, "run_times": {"this_property": ["r²SCAN+U single point with band energies, 5 runs (20 atoms, 150 k-points, spin-polarised): from 46 s (bands at 110 k-points) to 1.9 min (bands at 320 k-points) on 16 vCPUs (AMD EPYC), summing to 7.2 min.", "BoltzTraP2, band interpolation and Boltzmann transport (20 atoms, 4 bands, 640 irreducible k-points): 7 s on 4 vCPUs (AMD EPYC).", "Together these used 1.9 vCPU-hours."]}}